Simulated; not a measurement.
{"property": "local vibrational modes of a defect", "host": "bulk 2H-MoS₂", "formula": "MoS2", "defect": "N on a site of S paired with an interstitial H", "symbol": "N_S–H_i", "charge": "0", "space_group_of_the_host": "P6_3/mmc", "series": ["Local modes of an interstitial H paired with another defect, in bulk 2H-MoS₂", "Local modes of N_S–H_i in bulk 2H-MoS₂, by charge", "Local modes of N_S–H_i(0) across hosts"], "method": "Every value is calculated by DFT, and not measured, in the plane-wave PAW program VASP 6.6.1, and is in the meta-GGA r²SCAN unless it's under another method's name. The cell has 72 sites, on the measured lattice (Physical Review B 65, 0921051, 2002), with one mean-value k-point, a cutoff of 500 eV and the PAW files H_GW, Mo_sv_GW, N_GW_new and S_GW. Each run began with a rough one in PBEsol. The form and spin that it starts from were the lowest at this charge in HSE06, in a search of many sites, shapes and spins in our DFT code, on an earlier build, in which this charge is stable for some Fermi levels. That leaves out states whose carrier spreads into the host's bands. Such a search misses a lower form in about 4% of cases. r²SCAN relaxed that start, and moved each light atom (H#2 and N#1) by ±0.02 Å along three axes. The other force constants began as the perfect supercell's in r²SCAN, with guessed springs for new bonds. Those that a local mode needs were then calculated, by further moves along it, until at least 95% of it lay along calculated moves. That analysis is by our own code. To compare methods, the screened hybrid HSE06 and the GGAs PBEsol and RPBE were each set to relax the defect in that cell, and to move it there along the highest of those modes, up to three (only the highest of a degenerate set), allowing for a small change in their shape. All keep that one lattice. Each method's own would change its values. A stretch's anharmonic levels solve Schrödinger's equation on r²SCAN's curve along that mode alone. That leaves out its coupling to bends, rotation and the neighbours' own motion, which matters most for H between two atoms or in a strong hydrogen bond. There is no dispersion term, spin–orbit coupling, temperature or zero-point expansion of the lattice.", "lab_check": "For modes of H, r²SCAN passed a check against 43 measured lines, mostly stretches, in Si, Ge, III–V and II–VI compounds and oxides. Taking the anharmonic fundamental where one is given, it was 3.3% off on average and 12% at worst, and its changes between defects in one host were 15% off, with the right sign in all 61 that were over 3%. Ten of those stretches have only a harmonic value, which was 5% too high on average. With the same anharmonic shifts, HSE06 was about 4% off (mostly too high), PBEsol 6% (mostly too low) and RPBE 3%. For modes of heavier atoms, r²SCAN passed a check against 45 measured lines in semiconductors, with none in an oxide. It found no mode for one. Its harmonic values of the rest were 2.0% off on average and 9% at worst, and its changes between defects in one host were 8% off, with the right sign in 269 of the 270 that were over 3%. HSE06 was about 2% off, and PBEsol and RPBE 3 to 4% too low. Over both H and heavier atoms, 45 isotope shifts were 4.6% off. Most of the measured lines were read in abstracts, reviews and tables, and no mode in a gap of the host's bands was among them.", "known_error": "In 95 defects in oxides, nitrides and other crystals with wide gaps, a cell of about twice this size changed local modes by 0.5% on average and 2.6% at most, but for one that relaxed otherwise. A 2×2×2 k-mesh changed those of about 120 defects by 0.2% on average and 3% at most. Harder PAW files at 950 eV changed 115 defects' modes by 0.5% on average and 7% at most. Moving every atom changed three defects' by at most 0.2%. A mode near a band's edge can count as local in one cell and not in another, and one can be missed if it's weakly localised, above all in a gap, or if it lies mostly on a displaced neighbour. Under 1,000 cm⁻¹ HSE06's values, which come from its forces, are now and then rough. ", "definitions": "A local mode here lies outside the perfect crystal's phonon bands (over 1% above their top, or in a gap and 2.5% clear of them), and has at least 30% of its kinetic energy on the light atoms and their neighbours. The defect's other atoms may have modes of their own, which are given apart, and only where they were calculated and lie over 2% above the bands. The point group is that of the atoms within about 3 Å of the defect, to 0.05 Å. Modes that it makes degenerate are given as one, at their mean, since the cell's shape and its k-points can split them, and can lower the point group too. Wavenumbers are harmonic unless they're called anharmonic, and are for each element's commonest isotope. Whether a mode shows in infrared absorption or Raman scattering isn't calculated. A light atom's force constants and own wavenumbers are with every other atom held, along its three principal axes, and aren't lines of a spectrum. Its quartiles are those of the wavenumbers among which its kinetic energy along that axis is shared once all atoms move. Inside the host's bands these are rough, since they rest mostly on the perfect crystal's force constants, and are no sharp lines. A small v is a vacancy.", "notes": ["In its shape's description a list of an atom's neighbours stops at twelve, so more can lie within its range of lengths."], "structure_in_r²SCAN": {"shape": "One N lies 0.48 Å from a 3-fold site of S, with 1 H at 1.02 Å, 3 Mo at 2.09 Å and 1 S at 2.71 Å. One H lies between the sites, with 1 N at 1.02 Å, 3 Mo at 2.77 Å and 8 S at 3.10 to 3.17 Å. Those two atoms are 1.02 Å apart.", "point_group": "C3v", "atoms_Å": {"N#1": "0.000 0.000 0.000", "H#2": "0.000 -0.002 -1.018", "Mo#3": "1.542 0.890 1.099", "Mo#4": "-1.544 0.890 1.098", "Mo#5": "-0.001 -1.780 1.100"}, "largest_force_left_eV/Å": 0.008}, "electrons_in_r²SCAN": {"net_spin_μB": 0, "least_gap_within_one_spin_at_the_k_point_eV": 1.45, "energies_of_other_net_spins_above_it_unrelaxed_eV": {"2 μB": 1.41}}, "top_of_the_host's_phonon_bands_in_r²SCAN": "476 cm⁻¹, from the force constants of a perfect cell of 120 sites. Those lack the long-range field of the longest longitudinal optical waves, which may lie higher, or in a gap. Without that field a gap among the optical bands can also close, and a mode in it then isn't listed.", "local_modes": [{"r²SCAN_wavenumber_cm⁻¹": 3451, "degeneracy": 1, "lies": "625% above the host's phonon bands", "motion": "It mainly stretches N#1–H#2.", "shares_of_its_kinetic_energy": {"H#2": 0.93, "N#1": 0.07}, "moves_for_a_longest_of_1": {"N#1": "0.00 0.00 0.07", "H#2": "0.00 0.00 -1.00"}, "changes_of_bonds_with_those_moves": {"N#1–H#2": 1.07}, "direction_of_H#2's_move": "0° from the c axis", "isotopes_in_r²SCAN": [{"change": "D in place of H at H#2", "wavenumber_cm⁻¹": 2526, "shift_cm⁻¹": -925.3, "ratio_of_H's_to_D's": 1.366}, {"change": "¹⁵N in place of ¹⁴N at N#1", "wavenumber_cm⁻¹": 3443, "shift_cm⁻¹": -7.9}], "anharmonic_in_r²SCAN": {"fundamental_cm⁻¹": 3299, "change_from_the_harmonic_%": -4.4, "first_overtone_cm⁻¹": 6444, "fundamental_with_D_cm⁻¹": 2445, "ratio_of_H's_to_D's": 1.35, "change_in_N#1–H#2_in_Å_and_energy_in_eV": ["-0.259 2.612", "-0.130 0.465", "0.000 0.000", "0.130 0.264", "0.259 0.821", "0.389 1.453"]}, "by_method_cm⁻¹": {"r²SCAN": 3451, "HSE06": 3512, "PBEsol": 3348, "RPBE": 3418}, "methods'_range_as_%_of_their_mean": 4.8}, {"r²SCAN_wavenumber_cm⁻¹": 886, "degeneracy": 2, "split_in_this_cell_into_cm⁻¹": [887, 885], "lies": "86% above the host's phonon bands", "motion": "H#2 moves across its bond to N#1: a bend, or wag.", "shares_of_its_kinetic_energy": {"H#2": 0.88, "N#1": 0.12}, "isotopes_in_r²SCAN": [{"change": "D in place of H at H#2", "wavenumber_cm⁻¹": 683, "shift_cm⁻¹": -202.6, "ratio_of_H's_to_D's": 1.297}, {"change": "¹⁵N in place of ¹⁴N at N#1", "wavenumber_cm⁻¹": 882, "shift_cm⁻¹": -3.4}], "by_method_cm⁻¹": {"r²SCAN": 887, "HSE06": 910, "PBEsol": 851, "RPBE": 866}, "methods'_range_as_%_of_their_mean": 6.7}, {"r²SCAN_wavenumber_cm⁻¹": 611, "degeneracy": 1, "lies": "28% above the host's phonon bands", "shares_of_its_kinetic_energy": {"N#1": 0.81, "H#2": 0.06, "Mo#3": 0.03, "Mo#4": 0.03, "Mo#5": 0.03}, "moves_for_a_longest_of_1": {"N#1": "0.00 0.00 -0.99", "H#2": "-0.01 -0.02 -1.00", "Mo#3": "0.04 0.02 0.06", "Mo#4": "-0.04 0.02 0.06", "Mo#5": "0.00 -0.04 0.06"}, "changes_of_bonds_with_those_moves": {"N#1–Mo#3": 0.59, "N#1–Mo#5": 0.58, "N#1–Mo#4": 0.58}, "direction_of_N#1's_move": "0° from the c axis", "isotopes_in_r²SCAN": [{"change": "D in place of H at H#2", "wavenumber_cm⁻¹": 593, "shift_cm⁻¹": -17.9, "ratio_of_H's_to_D's": 1.03}, {"change": "¹⁵N in place of ¹⁴N at N#1", "wavenumber_cm⁻¹": 594, "shift_cm⁻¹": -16.8}], "by_method_cm⁻¹": {"r²SCAN": 611, "HSE06": 623, "PBEsol": 598, "RPBE": 593}, "methods'_range_as_%_of_their_mean": 5.1}, {"r²SCAN_wavenumber_cm⁻¹": 533, "degeneracy": 2, "split_in_this_cell_into_cm⁻¹": [535, 532], "lies": "12% above the host's phonon bands", "shares_of_its_kinetic_energy": {"N#1": 0.78, "H#2": 0.1, "Mo#5": 0.04, "Mo#3": 0.04, "Mo#4": 0.04}, "isotopes_in_r²SCAN": [{"change": "D in place of H at H#2", "wavenumber_cm⁻¹": 494, "shift_cm⁻¹": -39.0, "ratio_of_H's_to_D's": 1.079}, {"change": "¹⁵N in place of ¹⁴N at N#1", "wavenumber_cm⁻¹": 519, "shift_cm⁻¹": -14.1}]}, {"r²SCAN_wavenumber_cm⁻¹": 249, "degeneracy": 1, "lies": "in the gap between the host's phonon bands, from 241 to 287 cm⁻¹", "motion": "It's mostly a motion of other atoms, with under a tenth of its kinetic energy on H#2 and N#1.", "shares_of_its_kinetic_energy": {"Mo#3": 0.19, "Mo#4": 0.18, "Mo#5": 0.14}, "moves_for_a_longest_of_1": {"N#1": "0.00 0.02 0.67", "H#2": "0.00 0.00 0.66", "Mo#3": "0.92 0.40 0.04", "Mo#4": "-0.91 0.35 0.04", "Mo#5": "-0.03 -0.85 0.04"}, "changes_of_bonds_with_those_moves": {"N#1–Mo#3": 0.51, "N#1–Mo#5": 0.41, "N#1–Mo#4": 0.48}}], "light_atoms_in_r²SCAN": [{"atom": "H#2", "neighbours_Å": {"N#1": 1.018}, "principal_axes": [{"axis": "0.00 0.00 1.00", "force_constant_eV/Å²": 41.2, "own_wavenumber_cm⁻¹": 3334, "quartiles_cm⁻¹": [3450, 3450, 3450]}, {"axis": "0.94 -0.34 0.00", "force_constant_eV/Å²": 2.68, "own_wavenumber_cm⁻¹": 850, "quartiles_cm⁻¹": [890, 890, 890]}, {"axis": "0.34 0.94 0.00", "force_constant_eV/Å²": 2.66, "own_wavenumber_cm⁻¹": 848, "quartiles_cm⁻¹": [880, 880, 880]}], "harmonic_zero_point_energy_saved_by_D_meV": 89}, {"atom": "N#1", "neighbours_Å": {"H#2": 1.018, "Mo#3": 2.092, "Mo#5": 2.093, "Mo#4": 2.093}, "principal_axes": [{"axis": "0.00 0.00 1.00", "force_constant_eV/Å²": 58.4, "own_wavenumber_cm⁻¹": 1065, "quartiles_cm⁻¹": [610, 610, 610]}, {"axis": "1.00 0.10 0.00", "force_constant_eV/Å²": 16.6, "own_wavenumber_cm⁻¹": 568, "quartiles_cm⁻¹": [540, 540, 540]}, {"axis": "-0.10 1.00 0.00", "force_constant_eV/Å²": 16.4, "own_wavenumber_cm⁻¹": 565, "quartiles_cm⁻¹": [530, 530, 530]}]}], "bonds_by_method_Å": {"N#1–H#2": {"r²SCAN": 1.018, "HSE06": 1.016, "PBEsol": 1.03, "RPBE": 1.022}}, "host_crystal": {"primitive_cell_Å": ["3.1690 0.0000 0.0000", "-1.5845 2.7444 0.0000", "0.0000 0.0000 12.3240"], "supercell_matrices": {"72 sites": [[2, 4, 0], [2, -2, 0], [-1, 0, -1]]}}, "run_times": ["r²SCAN relaxation, force constants and local modes, in VASP, in the small cell (73 atoms): 4,727 s on 16 vCPUs (AMD EPYC).", "HSE06 relaxation and displacements, in VASP, in the small cell (73 atoms): 4,934 s on 32 vCPUs (Intel Xeon).", "PBEsol relaxation and displacements, in VASP, in the small cell (73 atoms): 853 s on 16 vCPUs (AMD EPYC).", "RPBE relaxation and displacements, in VASP, in the small cell (73 atoms): 729 s on 16 vCPUs (AMD EPYC).", "r²SCAN single point at another spin, in VASP, in the small cell (73 atoms): 254 s on 16 vCPUs (AMD EPYC)."]}